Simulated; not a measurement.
{"film": "amorphous SiO₂", "guest": "Nb", "charge": "+1", "method": "Plane-wave PAW DFT in our DFT code, at Γ, in fixed periodic cells with one added atom of the guest. Many starts were proposed by a learned potential, and r²SCAN found every structure here, with a cutoff of 330 eV, coarse grids and a held total spin. Energies are single points at those structures, with a free spin and the program's search for lower electronic states, in r²SCAN, r²SCAN+rVV10 and PBEsol at 570 eV, and in HSE06 and DD-PBE0 at 510 eV. (The cutoffs are smooth, and the program's warnings quote their upper ends, 10% higher.) Another method may prefer another site, spin or path than r²SCAN's. DD-PBE0 is PBE0 with 1/ε∞ of exact exchange, here 0.47. A full shell with a wide gap was tested for a magnetic state only in r²SCAN. There is no spin–orbit coupling, and no thermal or zero-point term. A cell's highest filled and lowest empty Kohn–Sham levels are given where they lie at the guest, shifted for its images, which can put them outside the gap.", "cells": "The film is modelled by 6 periodic cells, with no surface, which were chosen from 12 for a low energy, a wide gap and few dangling bonds. First the learned potential PET-MAD-S 1.6 quenched them from the melt at a median rate of about 80 K/ps, with springs to keep hot anions from pairing. r²SCAN, in an earlier build of our DFT code, then aged each by keeping whichever of over 100 local disturbances lowered it, and r²SCAN+rVV10 relaxed it to zero stress. This record uses 4 of them.", "check_against_measurements": "This missed its check. In SiO₂, r²SCAN's barriers of Na⁺ and Cu⁺ are 32% and 19% under those from transit times in thermal oxide: 0.66 eV (Stagg, Appl. Phys. Lett., 1977) and 0.93 ± 0.2 eV (Shacham-Diamand et al., J. Electrochem. Soc., 1993, where the charge is our assumption). Ag⁺'s and Cs⁺'s are 56% and 35% under measurements that may include an ion's injection or its release from a trap.", "known_errors": "Cells' barriers scatter by a median 21% of their mean. A missed chain leaves a barrier too high, and a missed site too low. Searched twice as hard from another seed, 11 barriers under 2.8 eV moved by a mean of 7% (37% at worst). Higher ones are usually too high: 11 moved by a mean of 12% (39% at worst), mostly downwards. The RPA, at r²SCAN's structures, differed from 113 full shells' barriers by a mean of 4%, and VASP's r²SCAN from 14 barriers by 1%. In cells four times as large, 9 barriers at charge +1 moved by a mean of 1.4%, and 3 other saddles weren't found again. Real films have rarer and deeper traps, and other defects, than a few small cells do.", "film_alone": {"atoms_in_a_cell": {"O": 72, "Si": 36}, "density_g_per_cm3": 2.24, "r²SCAN_permittivity_at_Γ_as_a_median_of_three_cells": {"static": 3.82, "optical": 2.14}, "gap_at_Γ_eV": {"r²SCAN": 6.39, "r²SCAN+rVV10": 6.27, "PBEsol": 5.66, "HSE06": 7.5, "DD-PBE0": 10.58}}, "definitions": "A cell's barrier is the highest top on the lowest chain of hops found that takes the guest from its lowest site to a site at least 10 Å away, and counts from the lowest site. The search, in r²SCAN, pulled the guest from the low sites in many directions, ran elastic bands between some of them, converged the saddles that mattered, and relaxed to both sides of each. The other methods were run only at the first site and r²SCAN's one or two highest tops, so they can miss their own highest. It's that atom's own barrier, with no field and no other defect. The charge is the whole cell's, and the barrier has no correction for its images. The film's strain energy is that of its atoms as they stand, with the guest taken away, over the untouched film. Its lasting change compares the last site with the first, each emptied and relaxed. Two of the film's atoms count as bonded up to 0.33 Å over their covalent radii's sum, unless both are Si, Ge, B or P and they share two or more N, O or C neighbours. A bond is listed as broken or made only if their distance also changes by over 0.5 Å, and a metal's contacts with metals, Si or Ge aren't listed.", "this_charge's_mean_energy_over_the_stablest_at_mid-gap_eV": {"r²SCAN": 0.0, "HSE06": 0.0}, "methods_spread_percent_of_r²SCAN's": 8, "methods_agree_on_the_cells'_order": true, "rates": {"about": "log₁₀ of the rate a second of such a move, from each method's mean barrier, with an assumed prefactor of 10¹³ a second, no field, and the film and the charge unchanged. An error of 0.2 eV is 1.5 powers of ten at 400 °C.", "100 °C": {"r²SCAN": -17.1, "r²SCAN+rVV10": -16.8, "PBEsol": -17.0, "HSE06": -18.3, "DD-PBE0": -19.3, "r²SCAN's_slowest_and_fastest_cells": [-26.1, -10.2]}, "400 °C": {"r²SCAN": -3.7, "r²SCAN+rVV10": -3.5, "PBEsol": -3.6, "HSE06": -4.4, "DD-PBE0": -4.9, "r²SCAN's_slowest_and_fastest_cells": [-8.7, 0.1]}}, "by_cell": {"cell 1": {"search": "6 paths that a learned potential proposed, 245 pulls (4 of them drawing together atoms of the film that had lost a bond) and 12 bands met 136 sites and 32 converged saddles, in 7,501 force calls, of which the last 3,714 gained little or nothing.", "r²SCAN": {"lowest_site": {"film's_bonds_changed": {"broken": {"Si–O": 1}}, "neighbours_Å": "O 1.93, O 2.24, O 2.27, O 2.39, Si 2.58", "guest's_Bader_charge_e": 1.61, "cell's_moment_μB": 2.0, "guest's_Hirshfeld_moment_μB": 1.69, "highest_filled_level": {"over_the_film's_valence_edge_eV": 2.43, "share_on_the_guest": 0.72}, "lowest_empty_level": {"over_the_film's_valence_edge_eV": 3.48, "share_on_the_guest": 0.67}, "film's_strain_energy_eV": 6.58, "atoms_within_3.6_Å_of_the_guest_xyz": "O -0.79 0.41 1.71; O 0.58 -0.62 -2.07; O 0.26 -2.24 -0.30; O -0.09 2.37 0.30; Si 2.44 0.68 0.52; Si -0.55 2.00 1.91; Si 0.99 -2.21 -1.80; Si 0.58 0.63 -3.19; O 3.37 -0.50 -0.11; O 1.34 1.88 -2.55; O -0.54 -2.63 2.18; O 2.79 2.04 -0.35; Si -0.32 -3.39 0.80"}, "highest_top": {"distance_from_the_lowest_site_Å": 3.3, "film's_bonds_changed_since_then": {"made": {"Si–O": 1}}, "neighbours_Å": "O 2.24, O 2.34, O 2.46, Si 2.52, O 2.54, O 2.78", "guest's_Bader_charge_e": 1.09, "cell's_moment_μB": 2.0, "guest's_Hirshfeld_moment_μB": 1.87, "highest_filled_level": {"over_the_film's_valence_edge_eV": 3.37, "share_on_the_guest": 0.52}, "lowest_empty_level": {"over_the_film's_valence_edge_eV": 4.7, "share_on_the_guest": 0.51}, "film's_strain_energy_eV": 1.24, "atoms_within_3.6_Å_of_the_guest_xyz": "O 1.38 1.65 -0.63; O -0.99 1.34 -1.64; O -0.26 1.47 1.95; Si 0.67 1.24 -2.09; O -0.66 -1.90 1.54; O -2.20 -1.63 -0.50; O 1.87 -1.78 1.34; Si -2.24 -1.93 1.10; Si 0.70 -1.88 2.47; O 1.46 0.12 -2.93; Si -1.33 2.67 1.56; O -1.03 3.26 0.08; O 0.71 -0.52 3.34; O -2.99 -0.67 1.71; Si -1.72 2.77 -1.32"}, "hops": [{"top_eV": 1.27, "neighbours_at_the_top_Å": "O 1.91, O 2.22, Si 2.57, O 2.62, O 2.66", "next_site_eV": 0.88, "neighbours_there_Å": "O 1.97, O 2.31, O 2.37, O 2.41, Si 2.47, O 2.62, O 2.88", "guest_moves_Å": 2.6, "film's_largest_move_Å": 0.5, "lesser_sites_passed": 3}, {"top_eV": 1.72, "neighbours_at_the_top_Å": "O 2.24, O 2.34, O 2.46, Si 2.52, O 2.54, O 2.78", "next_site_eV": 1.39, "neighbours_there_Å": "O 2.28, O 2.34, O 2.37, O 2.38, Si 2.60", "guest_moves_Å": 1.7, "film's_largest_move_Å": 1.7, "lesser_sites_passed": 1}, {"top_eV": 1.14, "neighbours_at_the_top_Å": "O 2.32, O 2.39, O 2.43, O 2.75, O 2.78", "next_site_eV": 0.74, "neighbours_there_Å": "O 2.29, O 2.38, O 2.38, O 2.39", "guest_moves_Å": 2.2, "film's_largest_move_Å": 0.6, "lesser_sites_passed": 1}, {"top_eV": 1.14, "neighbours_at_the_top_Å": "O 2.29, O 2.34, O 2.49, O 2.71", "next_site_eV": 0.33, "neighbours_there_Å": "O 2.32, O 2.34, O 2.35, O 2.46", "guest_moves_Å": 2.4, "film's_largest_move_Å": 0.4, "lesser_sites_passed": 2}, {"top_eV": 0.93, "neighbours_at_the_top_Å": "O 2.31, O 2.35, O 2.85", "next_site_eV": 0.64, "neighbours_there_Å": "O 2.40, O 2.47, O 2.77, O 2.77", "guest_moves_Å": 1.7, "film's_largest_move_Å": 0.3}, {"top_eV": 1.12, "neighbours_at_the_top_Å": "O 2.27, O 2.31, O 2.87", "next_site_eV": 0.66, "neighbours_there_Å": "O 2.29, O 2.32, O 2.36", "guest_moves_Å": 4.7, "film's_largest_move_Å": 0.4, "lesser_sites_passed": 3}], "film's_bonds_changed_at_the_end": {"made": {"Si–O": 1}}, "lasting_change_in_the_film_eV": 0.0}}, "cell 2": {"search": "8 paths that a learned potential proposed, 199 pulls (16 of them drawing together atoms of the film that had lost a bond) and 16 bands met 137 sites and 32 converged saddles, in 8,143 force calls, of which the last 4,042 gained little or nothing.", "r²SCAN": {"lowest_site": {"film's_bonds_changed": {"broken": {"Si–O": 2}}, "neighbours_Å": "O 1.89, O 1.90, O 2.25, O 2.58, Si 2.58", "guest's_Bader_charge_e": 1.95, "cell's_moment_μB": 2.0, "guest's_Hirshfeld_moment_μB": 1.38, "highest_filled_level": {"over_the_film's_valence_edge_eV": 2.41, "share_on_the_guest": 0.55}, "lowest_empty_level": {"over_the_film's_valence_edge_eV": 3.89, "share_on_the_guest": 0.39}, "film's_strain_energy_eV": 9.99, "atoms_within_3.6_Å_of_the_guest_xyz": "O 1.75 -0.66 0.31; O -0.87 -1.20 -1.19; O 0.43 2.19 -0.26; O 0.74 0.86 -2.32; Si -0.85 -0.73 2.33; Si 0.69 2.42 -1.90; Si 3.04 -0.04 1.03; Si -2.36 -1.66 -1.63; Si 0.35 3.39 0.93; O -1.04 3.01 1.58; O -3.37 -0.99 -0.56; O 3.16 1.54 0.76"}, "highest_top": {"distance_from_the_lowest_site_Å": 5.4, "film's_bonds_changed_since_then": {"made": {"Si–O": 2}}, "neighbours_Å": "O 2.23, O 2.31, O 2.39, O 2.41, O 2.52", "guest's_Bader_charge_e": 1.16, "cell's_moment_μB": 2.0, "guest's_Hirshfeld_moment_μB": 1.74, "highest_filled_level": {"over_the_film's_valence_edge_eV": 2.98, "share_on_the_guest": 0.51}, "lowest_empty_level": {"over_the_film's_valence_edge_eV": 4.08, "share_on_the_guest": 0.69}, "film's_strain_energy_eV": 2.05, "atoms_within_3.6_Å_of_the_guest_xyz": "O 0.82 0.18 2.06; O -2.08 0.82 -0.60; O 0.54 -2.33 0.10; O 2.29 -0.50 -0.57; O -0.32 0.47 -2.45; Si -0.77 0.70 2.56; Si 1.62 -1.95 -1.12; Si -1.73 1.30 -2.18; O -2.36 0.49 2.06; O 1.02 -1.73 -2.61; Si -2.94 1.31 0.79; Si 2.25 0.88 2.47"}, "hops": [{"top_eV": 2.14, "neighbours_at_the_top_Å": "O 1.94, O 2.28, O 2.29, O 2.32, Si 2.38", "next_site_eV": 1.79, "neighbours_there_Å": "O 1.88, O 2.23, O 2.23, O 2.39, Si 2.40", "guest_moves_Å": 1.4, "film's_largest_move_Å": 1.9}, {"top_eV": 1.9, "neighbours_at_the_top_Å": "O 2.21, O 2.30, O 2.36", "next_site_eV": 1.11, "neighbours_there_Å": "O 2.29, O 2.29, O 2.30, O 2.43", "guest_moves_Å": 4.1, "film's_largest_move_Å": 1.2, "lesser_sites_passed": 5}, {"top_eV": 2.21, "neighbours_at_the_top_Å": "O 2.23, O 2.31, O 2.39, O 2.41, O 2.52", "next_site_eV": 1.48, "neighbours_there_Å": "O 1.89, O 2.24, O 2.38, Si 2.42, O 2.45", "guest_moves_Å": 1.7, "film's_largest_move_Å": 1.0, "lesser_sites_passed": 1}, {"top_eV": 1.74, "neighbours_at_the_top_Å": "O 1.90, O 2.03, O 2.42, Si 2.45, O 2.72", "next_site_eV": 1.36, "neighbours_there_Å": "O 1.89, O 1.94, O 2.42, Si 2.53", "guest_moves_Å": 0.6, "film's_largest_move_Å": 0.9}, {"top_eV": 1.85, "neighbours_at_the_top_Å": "O 1.85, O 1.99, O 2.33, Si 2.46", "next_site_eV": 1.34, "neighbours_there_Å": "O 1.86, O 2.30, Si 2.51, O 2.54, O 2.80", "guest_moves_Å": 1.7, "film's_largest_move_Å": 1.2, "lesser_sites_passed": 2}, {"top_eV": 1.47, "neighbours_at_the_top_Å": "O 2.27, O 2.30, O 2.81", "next_site_eV": 1.03, "neighbours_there_Å": "O 2.29, O 2.33, O 2.33, O 2.57", "guest_moves_Å": 2.8, "film's_largest_move_Å": 0.8, "lesser_sites_passed": 4}], "film's_bonds_changed_at_the_end": {"made": {"Si–O": 2}}, "lasting_change_in_the_film_eV": 0.0}}, "cell 3": {"search": "5 paths that a learned potential proposed, 366 pulls (17 of them drawing together atoms of the film that had lost a bond) and 19 bands met 171 sites and 42 converged saddles, in 12,042 force calls, of which the last 4,164 gained little or nothing.", "r²SCAN": {"lowest_site": {"film's_bonds_changed": {"broken": {"Si–O": 1}}, "neighbours_Å": "O 1.91, O 2.15, O 2.28, O 2.41, Si 2.50", "guest's_Bader_charge_e": 1.68, "cell's_moment_μB": 2.0, "guest's_Hirshfeld_moment_μB": 1.7, "highest_filled_level": {"over_the_film's_valence_edge_eV": 2.22, "share_on_the_guest": 0.69}, "lowest_empty_level": {"over_the_film's_valence_edge_eV": 3.75, "share_on_the_guest": 0.67}, "film's_strain_energy_eV": 6.42, "atoms_within_3.6_Å_of_the_guest_xyz": "O 0.08 -0.92 1.67; O 0.22 2.11 0.35; O -0.11 -0.22 -2.26; O -0.85 -2.09 -0.86; Si 1.92 1.57 0.29; Si -1.29 -1.40 -2.33; Si 1.34 -1.48 2.54; Si -0.50 3.45 -0.32; O -1.79 2.90 -1.08; O 2.57 2.30 -1.03"}, "highest_top": {"distance_from_the_lowest_site_Å": 4.7, "film's_bonds_changed_since_then": {"made": {"Si–O": 1}}, "neighbours_Å": "O 2.07, O 2.22, O 2.48, O 2.58", "guest's_Bader_charge_e": 1.4, "cell's_moment_μB": 2.0, "guest's_Hirshfeld_moment_μB": 2.28, "highest_filled_level": {"over_the_film's_valence_edge_eV": 2.04, "share_on_the_guest": 0.8}, "lowest_empty_level": {"over_the_film's_valence_edge_eV": 3.51, "share_on_the_guest": 0.59}, "film's_strain_energy_eV": 3.26, "atoms_within_3.6_Å_of_the_guest_xyz": "O -1.65 0.27 -1.21; O -1.69 0.50 1.35; O 1.67 1.58 0.91; O 1.45 -0.56 2.06; Si -2.61 -0.60 0.42; Si 1.56 1.05 2.46; O 0.11 1.54 2.94; Si -1.45 1.13 2.85; Si -2.49 1.09 -2.35"}, "hops": [{"top_eV": 1.89, "neighbours_at_the_top_Å": "O 2.25, O 2.25, Si 2.38, O 2.45, O 2.73, O 2.83", "next_site_eV": 0.92, "neighbours_there_Å": "O 1.90, O 2.22, Si 2.60, O 2.80", "guest_moves_Å": 2.3, "film's_largest_move_Å": 1.2, "lesser_sites_passed": 2}, {"top_eV": 1.77, "neighbours_at_the_top_Å": "O 1.82, Si 2.58", "next_site_eV": 0.99, "neighbours_there_Å": "O 1.87, O 2.18, Si 2.50, O 2.75", "guest_moves_Å": 2.6, "film's_largest_move_Å": 0.7}, {"top_eV": 2.09, "neighbours_at_the_top_Å": "O 2.07, O 2.22, O 2.48, O 2.58", "next_site_eV": 0.93, "neighbours_there_Å": "O 2.28, O 2.32, O 2.36", "guest_moves_Å": 1.6, "film's_largest_move_Å": 1.1, "lesser_sites_passed": 1}, {"top_eV": 1.3, "neighbours_at_the_top_Å": "O 2.42, O 2.57, O 2.69", "next_site_eV": 0.9, "neighbours_there_Å": "O 2.30, O 2.32, O 2.36", "guest_moves_Å": 2.6, "film's_largest_move_Å": 0.3, "lesser_sites_passed": 1}, {"top_eV": 1.25, "neighbours_at_the_top_Å": "O 2.30, O 2.35, O 2.56, O 2.70", "next_site_eV": 0.6, "neighbours_there_Å": "O 2.37, O 2.40, O 2.43, O 2.45", "guest_moves_Å": 3.1, "film's_largest_move_Å": 0.4, "lesser_sites_passed": 1}, {"top_eV": 1.61, "neighbours_at_the_top_Å": "O 2.39, O 2.64, O 2.73", "next_site_eV": 1.25, "neighbours_there_Å": "O 2.25, O 2.28, O 2.66, O 2.81, O 2.83", "guest_moves_Å": 4.8, "film's_largest_move_Å": 0.3, "lesser_sites_passed": 5}], "film's_bonds_changed_at_the_end": {"made": {"Si–O": 1}}, "lasting_change_in_the_film_eV": 0.0}}, "cell 4": {"search": "9 paths that a learned potential proposed, 586 pulls (104 of them drawing together atoms of the film that had lost a bond) and 25 bands met 288 sites and 51 converged saddles, in 23,329 force calls, of which the last 3,932 gained little or nothing.", "r²SCAN": {"first_site": {"film's_bonds_changed": {"broken": {"Si–O": 1}}, "neighbours_Å": "O 1.83, O 2.35, O 2.38, O 2.42, Si 2.54, O 2.55", "guest's_Bader_charge_e": 1.65, "cell's_moment_μB": 2.0, "guest's_Hirshfeld_moment_μB": 1.57, "highest_filled_level": {"over_the_film's_valence_edge_eV": 2.79, "share_on_the_guest": 0.66}, "lowest_empty_level": {"over_the_film's_valence_edge_eV": 4.11, "share_on_the_guest": 0.67}, "film's_strain_energy_eV": 6.36, "atoms_within_3.6_Å_of_the_guest_xyz": "O 1.27 1.09 -0.74; O -2.05 0.34 1.09; O -1.76 0.91 -1.32; O -0.51 -1.36 1.93; Si 0.65 -1.53 -1.92; O 1.85 -0.57 1.65; Si -2.13 -1.09 1.97; Si 0.81 -0.94 2.84; Si -2.97 0.86 -0.21; Si 1.15 2.25 -1.91; O 0.00 1.79 -2.97; O 0.71 -0.73 -3.39; O 2.23 -2.03 -1.95"}, "highest_top": {"distance_from_the_lowest_site_Å": 9.1, "film's_bonds_changed_since_then": {"broken": {"Si–O": 1}, "made": {"Si–O": 1}}, "neighbours_Å": "O 1.75, O 2.23, O 2.25, Si 2.49", "guest's_Bader_charge_e": 1.63, "cell's_moment_μB": 0.0, "guest's_Hirshfeld_moment_μB": 0.01, "highest_filled_level": {"over_the_film's_valence_edge_eV": 1.24, "share_on_the_guest": 0.68}, "lowest_empty_level": {"over_the_film's_valence_edge_eV": 3.06, "share_on_the_guest": 0.65}, "film's_strain_energy_eV": 9.16, "atoms_within_3.6_Å_of_the_guest_xyz": "O -0.48 1.27 1.10; O -0.73 -2.01 -0.62; O 0.99 -0.85 -1.83; Si 0.69 0.85 -2.24; Si -1.83 1.97 -0.34; Si 0.01 -2.14 -2.10; O -3.07 0.89 -0.39; O -1.74 -2.46 1.54; Si -2.13 -2.69 -0.01; O -0.40 0.80 -3.47"}, "hops": [{"top_eV": 1.83, "top_is": "the highest point of a pull or a band, as no saddle converged", "neighbours_at_the_top_Å": "O 1.88, O 2.24, O 2.37, Si 2.54, O 2.76", "next_site_eV": 0.72, "neighbours_there_Å": "O 1.81, O 2.25, O 2.28, O 2.28, Si 2.43", "guest_moves_Å": 1.1, "film's_largest_move_Å": 0.5, "lesser_sites_passed": 1}, {"top_eV": 2.31, "neighbours_at_the_top_Å": "O 2.18, O 2.19, O 2.23, Si 2.46, O 2.48", "next_site_eV": 0.94, "neighbours_there_Å": "O 1.84, O 2.10, O 2.28, Si 2.41, O 2.57", "guest_moves_Å": 3.8, "film's_largest_move_Å": 1.3, "lesser_sites_passed": 2}, {"top_eV": 2.42, "neighbours_at_the_top_Å": "O 1.88, O 2.31, O 2.34, O 2.43, Si 2.50, O 2.68, O 2.84", "next_site_eV": 0.73, "neighbours_there_Å": "O 1.86, O 1.88, O 1.93, O 2.29, Si 2.81", "guest_moves_Å": 2.7, "film's_largest_move_Å": 2.3, "lesser_sites_passed": 2}, {"top_eV": 2.27, "neighbours_at_the_top_Å": "O 1.86, O 2.37, Si 2.43, O 2.58, O 2.78, O 2.84", "next_site_eV": 1.18, "neighbours_there_Å": "O 1.67, O 2.22, O 2.44, O 2.56, Si 2.57, Si 2.59", "guest_moves_Å": 1.8, "film's_largest_move_Å": 2.5, "lesser_sites_passed": 2}, {"neighbours_at_the_top_Å": "O 1.75, O 2.23, O 2.25, Si 2.49", "next_site_eV": 1.31, "neighbours_there_Å": "O 1.86, O 2.33, O 2.38, Si 2.45, O 2.69, O 2.72", "guest_moves_Å": 2.3, "film's_largest_move_Å": 1.8, "lesser_sites_passed": 3}, {"top_eV": 2.0, "neighbours_at_the_top_Å": "O 2.23, O 2.31, O 2.33, Si 2.56, O 2.57", "next_site_eV": 1.73, "neighbours_there_Å": "O 1.83, O 2.26, Si 2.55", "guest_moves_Å": 1.9, "film's_largest_move_Å": 1.3, "lesser_sites_passed": 1}], "film's_bonds_changed_at_the_end": {"broken": {"Si–O": 1}, "made": {"Si–O": 1}}, "lasting_change_in_the_film_eV": 0.0}}}, "doubts": ["Some of these results are doubtful; see the notes after them."], "notes_on_the_results": {"doubts": ["At the lowest site in cell 4, the state in r²SCAN, r²SCAN+rVV10, PBEsol, HSE06 and DD-PBE0 has a moment of about 2 μB, but the structure was found with 0."]}, "run_times": ["further relaxations at one charge, in r²SCAN at the searches' cutoff, in our DFT code, 4 runs (109 atoms): 109 to 195 s each on one H100.", "a stretch of the search for hops, in r²SCAN at the searches' cutoff, in our DFT code, 9 runs (109 atoms): 559 to 2,131 s each on one H100.", "searches for saddles and their ends with a learned potential, and not DFT, 8 runs (109 atoms): 511 to 741 s each on one shared H100.", "saddles from proposed paths, in r²SCAN at the searches' cutoff, in our DFT code, 4 runs (109 atoms): 260 to 403 s each on one H100.", "single points in r²SCAN, with the search for lower states, in our DFT code, 12 runs (108 to 109 atoms): 195 to 2,020 s each on 8 vCPUs (AMD EPYC 9755).", "single points in r²SCAN, then r²SCAN+rVV10, then PBEsol, with the search for lower states, in our DFT code, 10 runs (109 atoms): 206 to 501 s each on 8 vCPUs (AMD EPYC 9755).", "single points in HSE06, then DD-PBE0, with the search for lower states, in our DFT code, 10 runs (109 atoms): 39 to 64 s each on one H100.", "relaxations of the film with the guest taken out, in r²SCAN at the searches' cutoff, in our DFT code, 4 runs (108 atoms): 154 to 278 s each on 4 vCPUs (AMD EPYC 9755).", "bands that could complete a lower chain, in r²SCAN at the searches' cutoff, in our DFT code, 3 runs (109 atoms): 133 to 192 s each on one H100."]}